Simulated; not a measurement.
{"formula": "LaRh2B2C", "space_group": "I4/mmm", "property": "electric field gradients and quadrupole couplings", "method": {"name": "r²SCAN", "program": "dft", "known_error": "In our tests on 74 crystals, 83 quadrupole couplings of various elements lay typically 10% from the measured ones, and within 25% four times in five, though small ones can be far off."}, "notes": ["The gradients are for atoms at rest. Vzz is the tensor's principal value of largest size. A coupling is the size of eQVzz/h, for the isotope's tabulated quadrupole moment Q (Stone, IAEA, INDC(NDS)-0833, 2021)."], "caution": "Some of these results are doubtful; see the notes after them.", "structure": {"cell": {"a": 3.885, "c": 10.307}, "sites": [["La", "2a", 0, 0, 0], ["Rh", "4d", 0, 0.5, 0.25], ["B", "4e", 0, 0, 0.3544], ["C", "2b", 0, 0, 0.5]], "relaxed_in": "r²SCAN", "starting_structure": "a calculated one from the Materials Project"}, "values": {"sites": {"La": {"Vzz_1e21_V_per_m2": 4.23, "asymmetry": 0.0, "isotope": "139La", "quadrupole_coupling_size_MHz": 21.1, "highest_NQR_line_MHz": 4.52}, "Rh": {"Vzz_1e21_V_per_m2": 12.2, "asymmetry": 0.0}, "B": {"Vzz_1e21_V_per_m2": -1.52, "asymmetry": 0.0, "Vzz_axis": "along c (towards a neighbouring C)", "isotope": "11B", "quadrupole_coupling_size_MHz": 1.49, "highest_NQR_line_MHz": 0.746}, "C": {"Vzz_1e21_V_per_m2": -2.4, "asymmetry": 0.0}}}, "ground_state": {"method": "r²SCAN", "program": "dft", "energy_above_hull_meV_per_atom": 0, "magnetic_order": "none"}, "notes_on_the_results": {"notes": ["By Löwdin's projections, B's p orbital along the axis of Vzz holds 0.92 electrons, and the two across it 0.78 each on average. These counts move charge from anions to cations, so they compare only between sites with like neighbours, and to about 0.03 electron. So small an imbalance says little about the gradient.", "At La, Rh and C, a coarser mesh of k-points may change the gradient by up to a quarter, or by 0.04 × 10²¹ V/m² where it is small."]}, "run_times": {"this_property": ["r²SCAN single point with electric field gradients (6 atoms, 5,400 k-points): 11 s on 16 vCPUs (AMD EPYC).", "r²SCAN single point with electric field gradients (6 atoms, 2,304 k-points): 15 s on 4 vCPUs (Intel Xeon).", "r²SCAN single point (6 atoms, 1,125 k-points): 8 s on 4 vCPUs (AMD EPYC).", "Together these used 4.5 vCPU-minutes."]}}